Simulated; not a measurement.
{"formula": "Cs2S2", "space_group": "Immm", "property": "electric field gradients and quadrupole couplings", "method": {"name": "r²SCAN+rVV10", "program": "dft", "known_error": "In our tests on 74 crystals, 83 quadrupole couplings of various elements lay typically 10% from the measured ones, and within 25% four times in five, though small ones can be far off."}, "notes": ["The gradients are for atoms at rest. Vzz is the tensor's principal value of largest size. A coupling is the size of eQVzz/h, for the isotope's tabulated quadrupole moment Q (Stone, IAEA, INDC(NDS)-0833, 2021).", "The remaining notes are on the crystal's structure and ground state.", "A real form can lie above another if it is made at high pressure or temperature. DFT can also misrank two forms, as r²SCAN puts rutile above anatase, and hcp Co above bcc.", "The gap in r²SCAN+rVV10 is typically 20 to 30% too narrow, by our tests."], "caution": "The crystal's structure or ground state is in some doubt; see the notes after the results.", "values": {"sites": {"Cs": {"Vzz_1e21_V_per_m2": -3.56, "asymmetry": 0.68, "isotope": "133Cs", "quadrupole_coupling_size_MHz": 0.295, "highest_NQR_line_MHz": 0.06}, "S": {"Vzz_1e21_V_per_m2": 27.4, "asymmetry": 0.05, "Vzz_axis": "along b (towards a neighbouring S)", "isotope": "33S", "quadrupole_coupling_size_MHz": 46.1, "highest_NQR_line_MHz": 23.0}}}, "structure": {"cell": {"a": 5.091, "b": 7.387, "c": 8.821}, "sites": [["Cs", "4i", 0, 0, 0.2615], ["S", "4g", 0, 0.3571, 0]], "relaxed_in": "r²SCAN+rVV10", "starting_structure": "a measured one from the Crystallography Open Database"}, "ground_state": {"method": "r²SCAN+rVV10", "program": "dft", "energy_above_hull_meV_per_atom": 12, "magnetic_order": "none"}, "notes_on_the_results": {"notes": ["By Löwdin's projections, S's p orbital along the axis of Vzz holds 1.04 electrons, and the two across it 1.73 each on average. These counts move charge from anions to cations, so they compare only between sites with like neighbours, and to about 0.03 electron. In our tests such counts followed large changes of a gradient, but not always those of about 10%.", "The remaining notes are on the crystal's structure and ground state.", "Its volume ends 6% smaller and its cell's c ends 8% shorter than in the measured structure from which it began, which is beyond the usual error.", "The crystal lies 12 meV per atom above another structure of this formula, one built by analogy with a form of CsTe, in space group Pbam."]}, "run_times": {"this_property": ["r²SCAN+rVV10 single point with electric field gradients (4 atoms, 288 k-points): 15 s on 4 vCPUs (Intel Xeon).", "r²SCAN+rVV10 single point (4 atoms, 288 k-points): 19 s on 4 vCPUs (Intel Xeon).", "Together these used 2.3 vCPU-minutes."]}}